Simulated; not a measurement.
{"formula": "NiF2", "space_group": "P4_2/mnm", "property": "the elastic constants, and the bulk, shear and Young's moduli", "method": {"name": "small strains, starting from the crystal as relaxed in LAK", "program": "VASP 6.6.1", "run_in": "LAK", "as_run": ["VASP strained the relaxed crystal, in LAK."], "in_general": "The cell is strained slightly along each independent direction, its atoms are relaxed, and the elastic constants are read from the stresses, in the ground state's own method and magnetic order. The moduli are Hill's means for a dense polycrystal at 0 K. They say how a perfect crystal gives at first, and nothing of when it yields or breaks. Our DFT code, VASP or ABINIT gives the forces and stresses, and our own scripts fit the constants to them. Outside our DFT code they also relax the atoms, and they correct VASP's stress for its cutoff."}, "notes": ["VASP strained the relaxed crystal, in LAK."], "caution": "Some of these results are doubtful; see the notes after them.", "structure": {"cell": {"a": 4.684, "c": 3.104}, "sites": [["Ni", "2a", 0, 0, 0], ["F", "4f", 0.3033, 0.3033, 0]], "relaxed_in": "LAK", "starting_structure": "a measured one from the Crystallography Open Database"}, "values": {"bulk_modulus_in_GPa": null, "shear_modulus_in_GPa": null, "Young's_modulus_in_GPa": null}, "notes_on_the_results": {"notes": ["Stiffness: no reliable result. A strained cell lies 0.7 meV per atom lower than it would if its stress were linear in the strain, so the stresses give no reliable elastic constants. That can happen where a strain lets an open shell's orbitals or spins settle into another state, or where the crystal is near an instability.", "A linear fit to the stresses all the same gives, in GPa, C₁₁ = 161, C₁₂ = 118, C₁₃ = 95.1, C₃₃ = 226, C₄₄ = 40.6, C₆₆ = 106 (atoms relaxed under strains of about 1%, x along a and y in the plane of a and b). Hill's mean of those gives a bulk modulus of 129 GPa and a shear modulus of 47.1 GPa. These numbers may be far off, and don't count as results."]}, "run_times": {"this_calculation": ["The learned potential PET-OMat, finite-difference Hessian to precondition DFT's relaxation, 5 runs (6 atoms): 7 to 8 s each on 4 vCPUs (Intel Xeon), summing to 37 s.", "VASP, LAK relaxation in a fixed cell for the elastic constants, 5 runs (6 atoms, 250 k-points, spin-polarised): from 88 s (1 step) to 8.6 min (6 steps) on 16 vCPUs, summing to 21 min.", "Together these used 5.7 vCPU-hours."]}}